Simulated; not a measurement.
{"property": "XPS core-level shifts at a defect", "host": "tetragonal SrTiO₃", "formula": "SrTiO3", "space_group": "I4/mcm", "defect": "Mg on a site of Ti", "symbol": "Mg_Ti(-2)", "charge": -2, "series": ["Core-level shifts of the host's atoms around a guest on a site of Ti in tetragonal SrTiO₃"], "method": "Every value is calculated by DFT, and not measured, in the plane-wave PAW program VASP 6.6.1. The cell has 130 sites, on a lattice from r²SCAN in our DFT code, with one mean-value k-point, a cutoff of 410 eV and the PAW files Mg_GW, O, Sr_sv and Ti_sv. The start is the lowest state of this charge in an earlier search of many sites, shapes and spins, in r²SCAN and HSE06. Its relaxation is in the meta-GGA r²SCAN, as a closed shell. That state's bonds, charges and core levels are used to choose at most three atoms, within 5.5 Å of the defect. On that structure, r²SCAN, the screened hybrid HSE06 and the GGA PBEsol give each one's binding energy as the difference of two total energies (ΔSCF), without and with a whole core hole. Its electron leaves the cell, the valence electrons relax, and the atoms and the other core electrons are held. The hole has no spin, and there is no spin–orbit coupling. Such an energy holds a constant of the PAW file, so only its shift is given, from a reference in the same supercell. Our own code aligns each cell with the perfect one by its far atoms' core levels, and takes out the potential of a charged defect's images, as Kumagai and Oba's point charges (Phys. Rev. B 89, 195205) in the crystal's calculated static permittivity. Bader charges are from critic2, with the smooth valence density summed in the whole density's basins, so they can differ from all-electron ones. The warm-ups start from neutral atoms' density, which in a charged cell draws a harmless warning from VASP's mixer (BRMIX).", "definitions": "A positive shift is to a higher binding energy. It's that between two peaks of one sample, with one Fermi level, in the limit of few defects. A defect that moves the Fermi level also moves all the peaks together, which isn't counted. A charged defect's own potential is counted, with no screening by free carriers or by a nearby defect of the other sign. The initial-state part is from the Kohn–Sham core level in the ground state, and the screening part is the rest, which is negative where the electrons screen the hole better than at the reference. The final state is the one that an SCF with a closed shell reached, and there are no satellites, widths or intensities. Few atoms lie beside a dilute defect, so a shift doesn't show that its peak could be seen. A small v is a vacancy.", "lab_check": "This method missed its lab check, whose mark was a mean miss of 25%. On 36 shifts of a host's atom with one or two known bonds changed, r²SCAN's mean miss was 0.63 eV, or 56% of the measured shifts' mean size (59% in HSE06 and 52% in PBEsol). Of the 34 that were measured at 0.3 eV or more, it gave 33 the right sign and 1 almost no shift, but it gave the smaller shift of Si–H in silicon the wrong sign. All are lines of O, C, Si, Ge or As, so no metal's line was checked, and none was measured at a lone defect in a bulk crystal. They are of the same bond at a surface, at an interface or in a film, where its strain, screening and charge differ. Our shift was too large in 13 of the 14 where our defect was charged (mostly O–H), and too small in 15 of the 22 where it was neutral. On 6 shifts between two forms of a guest, mostly in heavily doped or implanted samples, r²SCAN's mean miss was 2.55 eV (89%), with every sign right. Most of that miss is from two shifts in SiO₂ between forms of opposite charge, which it made about 2.5 times too large.", "known_error": "In our tests in r²SCAN, a cell about twice as large moved 35 shifts at 16 charged defects by a mean 0.02 eV (1.5% of their mean size) and at most 0.08, and 12 shifts at 6 neutral ones by a mean 0.04 eV (6%) and at most 0.15, at a deep defect in silicon. A cutoff of 600 eV with harder PAW files for the light elements moved 20 shifts by a mean 0.01 eV (0.7%). Like atoms' core levels in the perfect cells differ by up to 0.04 eV, and mostly by under 0.01, so a shift of under 0.1 eV means little. Searching 61 defects again, with three times the random moves, found a lower state at 7 of their 183 stable charges (4%).", "notes": ["Mg's own line isn't given, as this defect is the reference for Mg's other forms in this crystal."], "lines": [{"line": "O 1s", "atom": "O6", "which": "the O whose bonds the defect changes most, or one of several such, which is on or near a site of its own, 2.0 Å from the nearest part of the defect", "neighbours_in_r²SCAN": "1 Ti at 1.84 Å, 1 Mg at 2.03 Å and 4 Sr at 2.60 to 2.87 Å", "Bader_charge_in_r²SCAN_e": -1.33, "against": "the line of O on the same kind of site in the perfect crystal", "shift_eV": {"r²SCAN": -0.19, "HSE06": -0.24, "PBEsol": -0.16}, "shift_from_the_mean_line_of_all_its_sites_eV": {"r²SCAN": -0.19, "HSE06": -0.24, "PBEsol": -0.16}, "agreement_between_methods": "The three methods agree on the sign. They span 0.08 eV, or 41% of their mean size.", "parts_in_r²SCAN_eV": {"initial_state": -0.35, "screening": 0.16}, "alignment_and_images_included_in_r²SCAN_eV": -0.07, "reference_sites_in_r²SCAN": [{"is_this_atom's": true, "share": 0.67, "neighbours": "2 Ti at 1.96 Å and 4 Sr at 2.67 to 2.85 Å", "Bader_charge_e": -1.31, "shift_from_the_mean_eV": 0.0}, {"share": 0.33, "neighbours": "2 Ti at 1.96 Å and 4 Sr at 2.76 Å", "Bader_charge_e": -1.31, "shift_from_the_mean_eV": 0.01}]}, {"line": "Ti 2p", "atom": "Ti18", "which": "of the Ti at and around the defect, the one with the largest initial-state shift, which is on or near a site of its own, 3.9 Å from the nearest part of the defect", "neighbours_in_r²SCAN": "6 O at 1.84 to 2.04 Å", "Bader_charge_in_r²SCAN_e": 2.27, "against": "the line of Ti in the perfect crystal", "shift_eV": {"r²SCAN": -0.19, "HSE06": -0.23, "PBEsol": -0.16}, "agreement_between_methods": "The three methods agree on the sign. They span 0.07 eV, or 36% of their mean size.", "parts_in_r²SCAN_eV": {"initial_state": -0.3, "screening": 0.11}, "alignment_and_images_included_in_r²SCAN_eV": -0.07, "reference_sites_in_r²SCAN": [{"neighbours": "6 O at 1.96 Å", "Bader_charge_e": 2.29}]}], "structure_in_r²SCAN": {"shape": "One Mg lies on a 6-fold site of Ti, with 6 O at 2.02 to 2.03 Å.", "largest_force_eV_per_Å": 0.03, "triplet_above_the_closed_shell_at_this_structure_and_k_point_eV": 2.66, "nearest_and_most_shifted_atoms": {"columns": "atom, x, y and z (Å from the defect's middle), Bader charge (e), and initial-state shift (eV; O 1s, Sr 3d and Ti 2p) from its own site in the perfect crystal, or for one of the defect's own atoms from its reference", "rows": ["Mg1 0.000 0.000 0.000 +1.67 –", "O2 -0.016 -0.008 2.025 -1.33 -0.34", "O3 0.022 0.013 -2.025 -1.33 -0.35", "O4 -1.538 -1.318 -0.008 -1.33 -0.35", "O5 1.313 -1.544 0.017 -1.33 -0.35", "O6 -1.308 1.549 -0.014 -1.33 -0.35", "O7 1.540 1.318 0.009 -1.33 -0.32", "Sr8 0.000 2.721 -1.937 +1.62 +0.06", "Sr9 -0.010 -2.727 1.936 +1.62 +0.06", "Sr10 2.731 -0.005 1.939 +1.62 +0.06", "Sr11 0.004 2.729 1.947 +1.62 +0.06", "Sr12 -2.737 0.000 -1.937 +1.62 +0.06", "Sr13 2.734 -0.015 -1.945 +1.62 +0.06", "Sr14 -0.012 -2.735 -1.946 +1.62 +0.06", "Sr15 -2.739 0.008 1.944 +1.62 +0.06", "Ti16 -2.721 2.719 0.015 +2.27 -0.29", "Ti17 0.005 0.012 3.859 +2.27 -0.30", "Ti18 -0.010 -0.017 -3.860 +2.27 -0.30"]}, "primitive_cell_Å": ["-5.5178 0.0000 0.0000", "0.0000 -5.5178 0.0000", "2.7589 2.7589 3.9129"], "supercell_matrix": [[-2, 1, 0], [-1, -1, 1], [2, 1, 3]], "nearest_image_Å": 12.3}, "run_times": ["r²SCAN relaxation in VASP, with core levels and a triplet's single point (130 atoms): 937 s on 16 vCPUs (Intel Xeon).", "r²SCAN relaxation of the perfect cell in VASP, with core levels and Bader charges (130 atoms): 259 s on 16 vCPUs (AMD EPYC).", "r²SCAN single point in VASP, and its Bader charges in critic2, 2 runs (130 atoms): 240 to 336 s each on 16 vCPUs (AMD EPYC, Intel Xeon).", "r²SCAN single points without a core hole and with each, in VASP, from a semilocal warm-up, 3 runs (130 atoms): 551 to 1,080 s each on 16 vCPUs (AMD EPYC, Intel Xeon).", "HSE06 single point without a core hole, in VASP, from a semilocal warm-up, 2 runs (130 atoms): 1,361 to 1,462 s each on 16 vCPUs (AMD EPYC).", "HSE06 single point with a core hole, in VASP, from a semilocal warm-up, 5 runs (130 atoms): 908 to 1,800 s each on 16 vCPUs (AMD EPYC, Intel Xeon).", "PBEsol single points without a core hole and with each, in VASP, from a semilocal warm-up, 3 runs (130 atoms): 331 to 775 s each on 16 vCPUs (AMD EPYC).", "PBEsol single point without a core hole, in VASP, from a semilocal warm-up (130 atoms): 203 s on 16 vCPUs (AMD EPYC)."]}